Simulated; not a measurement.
{"formula": "Mn3CrSe6", "space_group": "R-3", "property": "magnetocrystalline anisotropy and orbital moments", "method": {"name": "r²SCAN with spin–orbit coupling, in the projected form, by second variation, summed by tetrahedra, without the spins' canting", "program": "dft", "known_error": "On 20 ferromagnetic metals in our tests, given their measured structures and orders, it had the measured easy direction for 16 and the anisotropy constant within a factor of two for 10, but another order can reverse its sign. r²SCAN has no unique form for spins that can tilt. On 60 random magnets with small cells, in the DFT code but with smearing, older PAW data and coarser k-meshes, the spin–orbit part in its multicollinear form, which we trust less, differed from the projected form's by a median of 21%, and had the other sign for 6."}, "notes": ["The anisotropy field is 2K/M, the magnetic hardness is √(K/μ₀M²), and the bound on the energy product is for a coercivity as large as that field.", "The anisotropy is for 0 K, and includes the dipolar energy. We haven't tested the orbital moments against measurements.", "An element's sites are numbered as they come in the structure.", "The remaining notes are on the crystal's structure and ground state.", "Without a U, r²SCAN can turn an insulating sulfide or selenide with moments into a metal, as r²SCAN did GaV₄S₈ in our tests, though most such metals had no gap in HSE06 either.", "r²SCAN can give a metal moments that are too large, or that the real one lacks, and can choose the wrong order."], "caution": "The crystal's structure or ground state is in some doubt; see the notes after the results.", "structure": {"cell": {"a": 6.409, "c": 17.777}, "sites": [["Mn", "3a", 0, 0, 0], ["Mn", "6c", 0, 0, 0.325], ["Cr", "3b", 0, 0, 0.5], ["Se", "18f", 0.004, 0.3238, 0.5855]], "relaxed_in": "r²SCAN", "starting_structure": "a calculated one from the Alexandria database"}, "values": {"anisotropy_constant_MJ_per_m3": 0.22, "anisotropy_energy_meV_per_magnetic_atom": 0.073, "easy_axis": "c", "direction_is_clear_of_the_k_point_error": true, "anisotropy_field_T": 0.68, "magnetic_hardness_parameter": 0.64, "bound_on_the_energy_product_kJ_per_m3": 137, "spin_magnetisation_T": 0.83, "orbital_moments_μB": {"spins along c": {"Mn1": 0.018, "Mn2": 0.022, "Cr": -0.01, "Se": 0.016}, "spins along a": {"Mn1": 0.02, "Mn2": 0.022, "Cr": -0.001, "Se": 0.017}}}, "ground_state": {"method": "r²SCAN", "program": "dft", "energy_above_hull_meV_per_atom": 42, "magnetic_order": "ferromagnetic"}, "notes_on_the_results": {"notes": ["Spin–orbit coupling is added to the collinear state by second variation. In r²SCAN the spin moments within atomic spheres are Mn1 4.08, Mn2 3.85, Cr 3.21, Se −0.14 μB. The magnetic atoms are taken to be those of Mn1, Mn2 and Cr.", "The easy axis is c. Spins at right angles to it, along a, cost 0.073 meV per magnetic atom more, so K = 0.223 MJ/m³, to within about 0.076 from the k-points and how they are summed.", "In meV per magnetic atom, the energy along a less that along c is made of +0.0330 from spin–orbit coupling in second variation with smearing, +0.0501 from removing the smearing and −0.0098 from the dipolar fields between the atoms (without a sample's shape). Half the change in each element's spin–orbit energy is Mn +0.0125, Cr −0.0019, Se +0.0156. That splits what two elements cause together equally between them, and would add up to the first part if second order were exact. The shares leave out what removing the smearing adds, so they are at best a rough guide to which element causes the anisotropy.", "Orbital moments are means over a site's atoms, projected on orthogonalised (Löwdin) atomic orbitals, in second variation, and positive where parallel to the atom's spin.", "The dipolar part is summed over the spin density of the run without spin–orbit coupling. It leaves out each atom's field on itself, taking an atom to be all the points that lie nearest to it.", "In its projected form, r²SCAN sees the spin density only along the direction that is being tested, so a tilt of the spins away from that direction has no exchange field. Symmetry lets the spins cant when they lie along some of these directions. The projected form leaves out the energy of that canting, which can exceed the whole anisotropy, and reverse its sign.", "The finest k-mesh has 5,832 points. The directions' energies are summed on it by tetrahedra, which have no smearing but converge more slowly with the k-mesh. The density, the spin and orbital moments and the elements' shares have a Gaussian smearing of 0.1 eV. The PAW data and the cutoff, of 528 eV, are the defaults of the DFT code.", "The remaining notes are on the crystal's structure and ground state.", "The Mn ions lie on a symmetry axis and, by a rough count from the net moment, may have their d level partly filled, and no run started from a Jahn–Teller distortion that alternates from ion to ion. So r²SCAN could have missed a gap that needs such a distortion, or an order of the orbitals or charges."]}, "run_times": {"this_property": ["r²SCAN single point (10 atoms, 6×6×6 k-mesh, spin-polarised): 52 s on 4 vCPUs (Intel Xeon).", "NumPy and SciPy, dipolar sum over the spin density: 12 s on 4 vCPUs (Intel Xeon).", "r²SCAN single point with force-theorem magnetic anisotropy, continued from the converged state, 2 runs (10 atoms, 6×6×6 k-mesh, spin-polarised): 9.4 min (12×12×12 k-mesh for the non-self-consistent bands) and 22 min (18×18×18 k-mesh for the non-self-consistent bands) on 4 vCPUs (Intel Xeon).", "Together these used 2.2 vCPU-hours."]}}